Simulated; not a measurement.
{"what": "Modifying a surface, as before an etch: added Cl, on bare cubic TaN(100)", "coverage": "8 Cl atoms in the cell, which is 10.4 per nm², or 1 for each (1×1) cell of the unreconstructed face", "series": "The coverage changes, through 1, 2, 4, 6, 8, 12 and 16 in the cell.", "method": "Plane-wave PAW DFT in our DFT code, with a smooth cutoff centred on 570 eV, a shifted 4×4 mesh, a dipole correction, and Gaussian smearing of 0.2 eV, extrapolated to zero. Slabs and gases were relaxed in r²SCAN+rVV10. RPBE and rev-vdW-DF2 are single points on the r²SCAN+rVV10 structures and lattice, and of those only rev-vdW-DF2 has dispersion. The cell keeps the untreated lattice, so a modified layer can be strained. Energies have no zero-point, thermal or spin–orbit terms, and none is a barrier. Each slab's energy had a search for lower electronic states, spin-polarised ones included. Each gas is the lowest of a few shapes, in each functional's own lowest spin, which needn't be the measured ground state.", "starting_surface": "Ta₃₂N₃₂, over 77.0 Å². The slab was cut from the bulk crystal, with 4 atomic layers. The lowest 2 are held at the bulk's places.", "search": "Basin hopping with short anneals, on the learned potentials PET-MAD-XS and PET-MAD-S (1.6), which have no spin, tried 13,189 structures, with the added atoms on the surface, in its bonds and beneath it. From the lowest, 200 more were tried on another learned potential. The lowest structures with other added elements were also tried here, first on a learned potential. The surface's own atoms could move, but none was added or lost. A structure didn't count if a molecule had come off, if two like added atoms had bonded, if one lay among the held atoms, or if it stood over 6 Å above the starting top. DFT calculated 20 of them and relaxed 9, with PET-MAD-S choosing the optimiser's steps. DFT ranked them without spin, apart from the few that had a search for lower states, and then tried 10 of the others again with spin. The lowest in this cell needn't be the real surface's form, nor one that it can reach.", "known_errors": "This surface's values haven't been checked against measurements. On elemental metals, r²SCAN+rVV10 overbound 14 measured adatoms by a mean 12% of their bonds (0.41 eV), and RPBE erred by 5%. Against nine measured enthalpies of reactions among main-group gases, the bare electronic energies were off by a mean 2% (0.16 eV) in r²SCAN+rVV10, 8% in RPBE, 5% in rev-vdW-DF2 and 2% in HSE06. Against four of tungsten's fluorides, which also lack spin–orbit coupling, r²SCAN+rVV10 overbound by a mean 7% (0.9 eV). Removal energies haven't been checked against measurements, and aren't etch rates. They can jump by several eV between coverages, with how well the hole heals. Of about 1,600 whose remaining atoms another calculation also reached, a fifth were over 10% lower with the rest in its lowest known form. RPBE's removal energies can be far below the others'. In one test each on Si, TiN and HfO₂, relaxing the slabs in RPBE at its own volume raised them by 1, 5 and 19% (up to 0.65 eV), which closed under a fifth of that difference. A second search, twice as hard and from another seed, ended over 0.05 eV a cell above or below the first in 3 of 78 plain overlayers, and in 33 of 76 rebuilt layers. Those 33 differed by a median 3% of the mean reaction energy (0.04 eV), and four by over 10%. On the same structures and one k-point, VASP differed from our DFT code by a mean 0.7% in both 173 reaction energies (0.01 eV) and 100 removal energies (0.03 eV). Lower structures can still have been missed. A rebuilt layer's shift of levels depends on the structure that its search ended in, which all the methods share. In 76 such layers a second search moved it by a mean 22% (0.24 eV) in r²SCAN+rVV10, and by up to 2 eV, with a change of sign. It moved 78 plain overlayers' shifts by a mean 4%, and seven of those by 0.05 to 0.5 eV. We relaxed four structures on this face again in r²SCAN+rVV10, on a slab with two more free layers. That lowered their mean reaction energies by 1 to 6% (0.06 to 0.30 eV), and moved their changes of the work function by at most 8%. The thicker slab needn't be converged either.", "doubts": ["Some of these results are doubtful; see the notes after them."], "lowest_structure_in_r²SCAN+rVV10": "Back bonds broken in the cell: 4. Added atoms that lie beneath a neighbour: 0. Atoms other than H, N, O, S and halogens that lie over 1.2 Å from the starting places that they best match: 1 Ta (up to 3.0 Å; 1 lifted by over 1.5 Å, and at most 2.2).", "reaction_energies_eV (negative is downhill)": [{"reaction": "1/2 Cl₂(g) → Cl(surface)", "mean_from_the_starting_surface": {"r²SCAN+rVV10": -2.62, "RPBE": -1.9, "rev-vdW-DF2": -2.34}, "methods_on_its_sign": "they agree", "mean_from_6_to_8_in_the_cell": {"r²SCAN+rVV10": -2.04, "RPBE": -1.36, "rev-vdW-DF2": -1.77}}, {"reaction": "Cl(g) → Cl(surface)", "mean_from_the_starting_surface": {"r²SCAN+rVV10": -3.93, "RPBE": -3.19, "rev-vdW-DF2": -3.76}, "methods_on_its_sign": "they agree"}, {"reaction": "HCl(g) → Cl(surface) + 1/2 H₂(g)", "mean_from_the_starting_surface": {"r²SCAN+rVV10": -1.66, "RPBE": -0.99, "rev-vdW-DF2": -1.48}, "methods_on_its_sign": "they agree"}], "taking_off_an_atom": {"about": "The energy to take one atom of the surface into the gas, alone or with ligands from within 5 Å. PET-MAD-S ranked up to 12 unlike atoms that have enough within that reach, mostly with only their own and the nearest others, and DFT relaxed what the easiest of those left behind. That had no further search, so each value is an upper bound on its reaction's energy in this cell. A lone atom was taken from a modified site. Bonds and moves are net changes, since a like atom can drop into the hole. Only these products were tried.", "from_this_surface": [{"leaves_as": "TaCl(g)", "its_unpaired_electrons_in_r²SCAN+rVV10": 4, "energy_eV": {"r²SCAN+rVV10": 7.45, "RPBE": 5.39, "rev-vdW-DF2": 7.59}, "methods_on_the_sign": "they agree", "bonds_cut": {"Ta–N": 5}, "net_bonds_gained_by_the_rest": {"Ta–N": -1}, "its_ligands": "It had 1 of its 1 ligand already.", "atoms_tried": 8, "largest_move_of_the_rest_Å": 0.74, "doubts": ["Some of these results are doubtful; see the notes after them."], "notes_on_the_results": {"doubts": ["It's magnetic in r²SCAN+rVV10 (1.7 μB over all atoms) but hardly or not at all in RPBE, so that may be r²SCAN's known excess of magnetism."]}}, {"leaves_as": "TaCl₅(g)", "its_unpaired_electrons_in_r²SCAN+rVV10": 0, "energy_eV": {"r²SCAN+rVV10": 3.68, "RPBE": 0.29, "rev-vdW-DF2": 3.29}, "methods_on_the_sign": "they agree", "bonds_cut": {"Ta–N": 1, "Ta–Cl": 4}, "its_ligands": "It had 4 of its 5 ligands, and took 1 from other atoms.", "atoms_tried": 8, "largest_move_of_the_rest_Å": 0.41, "doubts": ["Some of these results are doubtful; see the notes after them."], "with_the_rest_in_its_lowest_known_form": {"about": "Another calculation reached a lower structure of the remaining atoms, by taking TaCl off the surface with added Cl (4 in the cell). Getting there from this one may take several hops, which weren't calculated.", "energy_eV": {"r²SCAN+rVV10": 3.45, "RPBE": 0.06, "rev-vdW-DF2": 3.12}, "doubts": ["Some of these results are doubtful; see the notes after them."], "notes_on_the_results": {"doubts": ["It's magnetic in r²SCAN+rVV10 (1.1 μB over all atoms) but hardly or not at all in RPBE, so that may be r²SCAN's known excess of magnetism."]}}, "notes_on_the_results": {"doubts": ["It's magnetic in r²SCAN+rVV10 (1.4 μB over all atoms) but hardly or not at all in RPBE, so that may be r²SCAN's known excess of magnetism."]}}], "from_the_starting_surface": [{"leaves_as": "Ta(g)", "its_unpaired_electrons_in_r²SCAN+rVV10": 3, "energy_eV": {"r²SCAN+rVV10": 9.05, "RPBE": 7.91, "rev-vdW-DF2": 9.18}, "methods_on_the_sign": "they agree", "bonds_cut": {"Ta–N": 5}, "atoms_tried": 1, "largest_move_of_the_rest_Å": 0.29}]}, "the_modified_layer": {"about": "All in r²SCAN+rVV10, as means over each group. For the surface's own atoms, two numbers are the values before and after the modification. Bonds are judged by distance. A back bond joins two of the starting surface's atoms, other than H and terminal groups, and counts as broken once it's 25% longer or another atom has gone into it. ICOHP (more negative for a stronger covalent bond, and not a bond energy) and the bond order ICOBI come from our DFT code's own, still provisional projection, and compare only between bonds of the same elements. Bader's charges are left out where their basins are in doubt. Löwdin's depend on the projection, and show only trends.", "added_atoms": [{"atoms": "5 Cl, bonded to 1 Ta", "height_over_those_Å": 2.15, "Bader_charge_e": -0.54, "Löwdin_charge_e": -0.23, "Cl–Ta": {"length_Å": 2.306, "range_Å": [2.27, 2.34], "ICOHP_eV": -5.66, "ICOBI": 0.93}}, {"atoms": "3 Cl, bonded to 2 Ta", "height_over_those_Å": 1.43, "Bader_charge_e": -0.57, "Löwdin_charge_e": -0.09, "Cl–Ta": {"length_Å": 2.433, "range_Å": [2.34, 2.51], "ICOHP_eV": -3.83, "ICOBI": 0.58}}], "lowest_and_highest_added_atom_over_the_starting_top_Å": [2.14, 3.45], "mean_distance_to_the_nearest_like_added_atom_Å": {"Cl": 3.09}, "the_surface's_atoms": [{"atoms": "7 Ta, bonded to 1 Cl of the added atoms", "rise_Å": 0.17, "Bader_charge_e": [1.9, 2.15], "change_of_Löwdin_charge_e": 0.06, "back_bonds_an_atom": {"before": 5.0, "kept": 5.0}, "kept_back_bonds": {"to": "N", "length_Å": [2.189, 2.203], "ICOHP_eV": [-4.08, -3.88], "ICOBI": [0.57, 0.514]}}, {"atoms": "1 lifted Ta, bonded to 4 Cl of the added atoms", "rise_Å": 2.25, "Bader_charge_e": [1.9, 2.23], "change_of_Löwdin_charge_e": 0.09, "back_bonds_an_atom": {"before": 5.0, "kept": 1.0, "broken": 4.0}, "kept_back_bonds": {"to": "N", "length_Å": [2.229, 1.961], "ICOHP_eV": [-3.85, -6.61], "ICOBI": [0.524, 0.993]}}], "broken_back_bonds_in_the_cell": 4, "the_cell's_net_and_summed_absolute_moments_μB": {"after": [1.66, 1.6], "note": "1.6 of that last sum lies on the held atoms at the slab's back, and not in the modified layer."}}, "levels_eV": {"work_function_before_and_after": {"r²SCAN+rVV10": [3.12, 5.2], "RPBE": [2.94, 4.96], "rev-vdW-DF2": [3.52, 5.27]}, "its_change": {"r²SCAN+rVV10": 2.07, "RPBE": 2.02, "rev-vdW-DF2": 1.75}}, "other_structures": {"others_that_r²SCAN+rVV10_relaxed_to_within_0.01_to_0.2_eV_a_cell": 2, "some_with_other_sites_or_bonds (which needn't be the next lowest)": [{"r²SCAN+rVV10_energy_above_this_one_eV_a_cell": 0.18, "added_atoms": "8 Cl bonded to 1 Ta. Broken bonds of the surface's own: 0."}]}, "structure": {"about": "Relaxed in r²SCAN+rVV10, in Cartesian Å, and without its 32 deepest atoms.", "cell": [[8.774, 0.0, 0.0], [0.0, 8.774, 0.0], [0.0, 0.0, 26.0]], "added": ["Cl 6.91 6.68 12.23", "Cl 2.13 6.59 11.10", "Cl 0.05 0.24 11.06", "Cl 6.47 2.20 11.05", "Cl 8.69 4.31 10.98", "Cl 4.55 4.69 10.94", "Cl 2.37 2.29 10.93", "Cl 4.52 8.52 10.92"], "others": ["Ta 8.60 6.70 10.69", "Ta 6.46 2.20 8.78", "N 8.54 6.54 8.73", "N 4.43 2.22 8.64", "Ta 4.48 4.52 8.64", "Ta 0.00 0.00 8.60", "Ta 4.43 8.63 8.60", "N 2.21 0.04 8.60", "Ta 2.35 2.27 8.59", "Ta 2.06 6.63 8.59", "N 2.17 4.46 8.56", "N 6.54 4.31 8.53", "N 8.74 2.17 8.53", "N 6.60 0.12 8.52", "N 4.27 6.59 8.51", "Ta 8.65 4.29 8.48", "Ta 8.72 6.66 6.71", "N 6.48 2.16 6.47", "Ta 6.53 8.68 6.47", "Ta 4.25 2.38 6.45", "Ta 6.74 4.38 6.45", "Ta 2.33 8.73 6.45", "Ta 4.42 6.76 6.44", "Ta 2.33 4.27 6.43", "Ta 8.66 2.40 6.43", "N 4.52 4.57 6.42", "N 2.16 6.52 6.41", "N 0.01 0.08 6.41", "N 6.58 6.54 6.39", "N 4.44 0.23 6.39", "N 2.04 2.09 6.39", "N 0.17 4.58 6.33"]}, "notes_on_the_results": {"doubts": ["It's magnetic in r²SCAN+rVV10 (1.6 μB over all atoms) but hardly or not at all in RPBE, so that may be r²SCAN's known excess of magnetism.", "In r²SCAN+rVV10 the work function of the slab's held back has moved by -0.21 eV (6%), so the slab is thin for this layer."]}, "run_times": ["r²SCAN+rVV10 relaxation of the starting surface in our DFT code, with other functionals' single points (64 atoms): 1,971 s on 16 vCPUs (AMD EPYC).", "r²SCAN+rVV10 relaxations of a gas in our DFT code, with other functionals' single points, 7 runs (1 to 6 atoms): 29 to 3,354 s each on 8 vCPUs (AMD EPYC).", "relaxations with the treatment undone, on the learned potential PET-MAD-S (1.6): 31 s on 32 vCPUs (AMD EPYC 9755).", "r²SCAN+rVV10 relaxations of the surfaces that products leave behind, in our DFT code, with other functionals' single points, 2 runs (63 to 70 atoms): 1,240 to 11,177 s each on 32 vCPUs (AMD EPYC, Intel Xeon).", "basin hopping on the learned potentials PET-MAD-XS and PET-MAD-S (1.6), 2 runs (72 atoms): 1,166 to 1,169 s each on 16 vCPUs (AMD EPYC, Intel Xeon).", "random changes to structures, with no calculation: 9 s on 4 vCPUs (AMD EPYC).", "relaxations with a learned potential, and not DFT, 2 runs (72 atoms): 2 to 37 s each on one shared H100.", "r²SCAN+rVV10 relaxations of a coverage's candidates in our DFT code, with other functionals' single points, 2 runs (72 atoms): 6,539 to 10,701 s each on 32 vCPUs (AMD EPYC, Intel Xeon 6975P-C).", "a look for atoms to remove, on the learned potential PET-MAD-S (1.6): 33 s on 32 vCPUs (AMD EPYC 9755)."]}